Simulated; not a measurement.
{"material": "amorphous SiO₂/largely crystalline HfO₂ with an oxide layer of 75% Ce and 25% Tc", "family": "dipole layers between amorphous silica and largely crystalline hafnia", "design": {"dopant": "Ce", "codopant": "Tc", "share": 25}, "added_cations_1e14_per_cm2": {"Ce": 5.44, "Tc": 1.81}, "method": "Learned potentials made this structure. NEP89 quenched the two films, and PET-MAD relaxed them, and then, with every mass set to 25 u, melted the middle of the stack at 5000 K, held it at 3200 K for 4.5 ps, cooled it to 1400 K in 9 ps and then to 100 K, and relaxed it. r²SCAN at 500 eV (PAW, Γ point, dipole correction) then relaxed it for up to 12 steps, towards 0.12 eV/Å. Atoms tagged 0 stayed where the potentials put them, and those tagged 2 moved as one body. The undoped stacks' and crystalline oxides' values were calculated beforehand in the DFT code, with the same PAW files. A threshold shift is the vacuum step of a blank, which is the same stack with a layer of HfO₂, less this stack's. In trials with Tc alone, no chain of bonds joined the silica to the hafnia in 8 of 11 cells. The shift of such a cell is that of two separate faces with the oxide between them, and not of a bonded gate stack.", "check_against_measurements": "This method missed its check: for six elements, differences between mean shifts were 0.32 V off, where 0.25 was allowed and predicting no change gives 0.44. That supports a large change's direction, and not its size. The other quantities are unchecked. No measured shift was compared for Ce. No measured shift was compared for Tc.", "limits": "There is no silicon channel, gate metal or fixed charge, and the layer was put at the interface by hand. The potentials have no explicit long-range electrostatics. PET-MAD's energies favour large dipoles more than r²SCAN's do, so it probably exaggerates differences between layers. The slab's free faces can set its gap. The melt's height is fixed by an assumed volume for each oxide, which the added thickness mostly repeats.", "note": "This is one small glass. Its step scatters from glass to glass by 0.6 to 1.2 V, depending on the layer, so only the mean of many is a prediction. A state's shares are as the DFT code divides it among the atoms, and another division would give other shares.", "zero_of_the_shifts": "The blank only adds HfO₂ to HfO₂, which should shift nothing, yet its vacuum step lies 0.26 ± 0.05 V from that of the stack with no layer, for an unknown cause. So the zero of these shifts is unsure by about that much, and those from the blank were mostly more negative than the measured ones.", "threshold_shift_of_all_cells_V": {"mean": -0.52, "standard_error": 0.061, "cells": 114, "mean_from_the_stack_with_no_layer": -0.253}, "r2SCAN": {"vacuum_step_hafnia_less_silica_eV": -0.911, "slab_gap_eV": 1.122, "highest_filled_state_shares": {"O": 0.94, "Si": 0.0, "Hf": 0.05, "Ce": 0.0, "Tc": 0.01}, "lowest_empty_state_shares": {"O": 0.03, "Si": 0.0, "Hf": 0.0, "Ce": 0.97, "Tc": 0.0}, "threshold_shift_V": -0.18, "largest_force_left_eV_per_angstrom": 0.117, "dopants": {"Ce": {"effective_coordination_number": 4.8, "oxygen_bond_angstrom": 2.229, "share_of_its_oxygens_on_Si": 0.41, "share_of_its_oxygens_on_Hf": 0.59}, "Tc": {"effective_coordination_number": 4.01, "oxygen_bond_angstrom": 1.727, "share_of_its_oxygens_on_Si": 0.0, "share_of_its_oxygens_on_Hf": 0.62}}, "Si_O_Si_bridges": 41, "oxygens_on_one_Si": 13, "O_O_bonds": 0}, "structure_from_the_learned_potentials": {"cell_angstrom": [10.5, 10.5, 30.0], "elements": "O O O Si O O Si Si O O O O O O Si O O Si Si O O O Si O O Si Si Si Si O O O Si Si O O O O O O O O O Si O Si O O O O O O Si Si Si O Si O Si O Si O O Si O Si Si O O O O O O O Hf Hf O O O Hf O O O Hf O Hf Hf O O O O Hf O Hf O O Hf O Hf O Hf O O Hf O Hf O O O O O O Hf O O O O Hf Hf Hf O O O O O Hf O Hf O O O Hf Hf Hf O O Hf O Hf O O O O O O Ce O O Ce O O O O Ce O Ce Ce O O O O O O Ce Tc O Tc O O O O", "tags": "010101000100110001111001111100000010100001110011001100111000000011110011212111122111122221111111211112222122122221112211222111121211211221221121111111111111111111111111111", "positions_angstrom": [[1.491, 1.993, 8.729], [2.789, 3.548, 10.608], [9.067, 2.102, 5.223], [9.039, 8.478, 13.833], [9.126, 8.83, 7.38], [4.159, 6.749, 12.559], [10.117, 4.784, 8.104], [3.852, 3.66, 6.392], [1.049, 8.034, 7.447], [5.116, 8.601, 9.968], [8.272, 7.332, 5.38], [5.706, 0.946, 7.95], [7.49, 1.869, 9.916], [0.431, 10.122, 8.868], [5.2, 6.271, 7.006], [8.322, 10.027, 5.185], [3.523, 3.583, 7.952], [0.845, 0.881, 9.776], [4.369, 5.806, 13.903], [0.495, 4.467, 12.23], [7.482, 7.895, 10.88], [2.605, 4.09, 5.479], [10.39, 8.672, 8.383], [2.043, 0.485, 10.807], [9.198, 6.158, 11.492], [8.608, 2.004, 11.125], [6.497, 9.128, 10.564], [9.812, 4.716, 11.188], [1.323, 4.971, 5.854], [8.034, 4.657, 5.576], [4.728, 7.453, 6.0], [4.507, 6.543, 8.454], [7.152, 0.854, 8.701], [3.943, 8.838, 6.296], [2.833, 7.602, 10.314], [4.949, 4.838, 6.302], [10.323, 4.686, 9.656], [9.481, 3.463, 7.4], [6.614, 1.457, 5.504], [8.233, 0.871, 7.482], [0.058, 4.29, 5.114], [7.271, 9.906, 9.378], [1.51, 0.398, 13.436], [3.947, 7.905, 9.149], [1.112, 4.947, 7.482], [1.286, 8.006, 5.835], [10.045, 1.468, 10.537], [3.144, 4.68, 13.919], [4.82, 10.1, 5.87], [6.773, 6.34, 7.267], [8.669, 3.608, 11.351], [9.956, 7.893, 9.723], [9.26, 3.594, 5.783], [5.319, 1.043, 6.359], [2.581, 3.124, 9.167], [3.191, 9.206, 12.446], [2.662, 0.267, 12.291], [9.29, 6.03, 7.465], [9.034, 8.709, 5.756], [0.013, 8.662, 5.106], [8.076, 6.075, 6.384], [2.578, 8.879, 5.446], [1.52, 6.485, 5.357], [8.101, 0.973, 5.859], [9.548, 8.67, 12.284], [2.929, 7.63, 11.969], [9.067, 7.694, 11.067], [8.917, 0.603, 19.457], [3.565, 8.89, 7.875], [4.25, 2.17, 5.963], [6.153, 10.058, 11.82], [8.342, 1.416, 12.619], [6.892, 5.454, 24.187], [8.095, 8.69, 18.763], [4.18, 5.691, 24.287], [8.436, 2.451, 20.149], [9.091, 6.876, 14.159], [6.746, 10.093, 20.617], [0.56, 9.906, 20.806], [4.297, 1.788, 24.326], [8.204, 0.339, 24.329], [6.806, 4.77, 16.701], [4.804, 9.96, 15.236], [9.109, 9.365, 20.478], [8.977, 4.334, 14.674], [6.962, 7.381, 23.501], [1.398, 3.647, 22.718], [5.258, 7.404, 24.72], [10.478, 3.571, 24.306], [4.418, 2.947, 15.856], [1.681, 3.651, 18.924], [4.811, 9.212, 20.506], [10.026, 9.187, 14.962], [1.445, 8.49, 19.605], [8.236, 1.441, 21.961], [0.78, 2.985, 14.55], [9.554, 9.161, 24.122], [10.05, 5.636, 18.235], [3.371, 5.849, 20.138], [7.189, 2.33, 18.579], [3.941, 10.224, 17.225], [8.02, 8.139, 24.894], [8.307, 6.264, 22.356], [9.17, 5.19, 23.881], [5.687, 2.037, 22.894], [7.559, 5.709, 15.069], [2.711, 2.197, 23.245], [4.89, 5.478, 22.472], [5.506, 9.163, 18.381], [2.326, 5.103, 23.724], [2.975, 0.08, 24.486], [8.479, 9.094, 22.412], [6.382, 3.959, 22.739], [4.284, 3.682, 19.768], [3.475, 9.755, 22.098], [2.277, 7.295, 21.203], [10.253, 6.85, 24.367], [4.17, 9.018, 23.956], [7.074, 0.127, 18.451], [6.213, 2.838, 16.728], [4.627, 3.738, 24.801], [5.488, 0.098, 24.447], [8.015, 3.378, 23.785], [2.452, 0.419, 15.93], [3.136, 9.566, 19.264], [9.161, 5.685, 20.538], [10.021, 2.941, 17.179], [9.381, 1.883, 23.664], [10.05, 7.489, 20.403], [0.202, 0.433, 24.274], [7.509, 6.055, 19.537], [9.131, 8.744, 16.937], [6.824, 0.198, 22.821], [2.87, 6.499, 16.826], [7.197, 2.084, 15.188], [2.873, 7.431, 24.182], [1.684, 0.301, 22.753], [5.953, 5.399, 13.943], [1.29, 6.908, 22.975], [5.795, 8.852, 22.553], [0.317, 1.927, 22.229], [10.486, 5.22, 22.267], [0.832, 8.877, 23.09], [7.431, 3.953, 21.108], [3.849, 1.232, 12.867], [6.106, 0.141, 13.843], [8.204, 10.436, 16.806], [7.78, 7.249, 16.459], [2.88, 2.416, 14.592], [0.266, 8.875, 18.024], [9.792, 3.821, 19.85], [5.554, 0.968, 17.339], [1.604, 7.242, 12.82], [9.287, 2.231, 14.582], [1.522, 4.728, 16.548], [6.297, 6.874, 18.213], [0.732, 5.488, 14.04], [2.327, 4.548, 21.201], [2.067, 6.636, 18.77], [7.573, 9.085, 14.092], [2.34, 1.696, 20.794], [3.133, 1.612, 18.108], [4.847, 1.057, 20.151], [1.882, 9.128, 14.851], [0.454, 4.199, 17.879], [1.288, 7.016, 15.498], [3.569, 2.111, 19.702], [4.342, 5.803, 18.111], [2.985, 8.483, 16.779], [4.15, 6.635, 15.286], [4.911, 7.264, 20.265]]}, "structure_after_r2SCAN": {"cell_angstrom": [10.5, 10.5, 30.0], "elements": "O O O Si O O Si Si O O O O O O Si O O Si Si O O O Si O O Si Si Si Si O O O Si Si O O O O O O O O O Si O Si O O O O O O Si Si Si O Si O Si O Si O O Si O Si Si O O O O O O O Hf Hf O O O Hf O O O Hf O Hf Hf O O O O Hf O Hf O O Hf O Hf O Hf O O Hf O Hf O O O O O O Hf O O O O Hf Hf Hf O O O O O Hf O Hf O O O Hf Hf Hf O O Hf O Hf O O O O O O Ce O O Ce O O O O Ce O Ce Ce O O O O O O Ce Tc O Tc O O O O", "tags": "010101000100110001111001111100000010100001110011001100111000000011110011212111122111122221111111211112222122122221112211222111121211211221221121111111111111111111111111111", "positions_angstrom": [[1.491, 1.993, 8.729], [2.838, 3.482, 10.615], [9.067, 2.102, 5.223], [9.018, 8.598, 13.67], [9.126, 8.83, 7.38], [4.106, 6.78, 12.426], [10.117, 4.784, 8.104], [3.852, 3.66, 6.392], [1.049, 8.034, 7.447], [5.082, 8.591, 9.984], [8.272, 7.332, 5.38], [5.706, 0.946, 7.95], [7.498, 1.851, 9.92], [0.38, 10.125, 8.878], [5.2, 6.271, 7.006], [8.322, 10.027, 5.185], [3.523, 3.583, 7.952], [0.838, 0.882, 9.753], [4.316, 5.83, 13.758], [0.494, 4.384, 12.194], [7.456, 7.814, 10.793], [2.605, 4.09, 5.479], [10.39, 8.672, 8.383], [2.103, 0.454, 10.677], [9.24, 6.149, 11.52], [8.618, 1.999, 11.115], [6.495, 9.09, 10.525], [9.806, 4.689, 11.175], [1.323, 4.971, 5.854], [8.034, 4.657, 5.576], [4.728, 7.453, 6.0], [4.507, 6.543, 8.454], [7.152, 0.854, 8.701], [3.943, 8.838, 6.296], [2.759, 7.617, 10.221], [4.949, 4.838, 6.302], [10.318, 4.676, 9.653], [9.481, 3.463, 7.4], [6.614, 1.457, 5.504], [8.233, 0.871, 7.482], [0.058, 4.29, 5.114], [7.26, 9.885, 9.346], [1.538, 0.527, 13.256], [3.935, 7.904, 9.127], [1.112, 4.947, 7.482], [1.286, 8.006, 5.835], [10.07, 1.488, 10.55], [3.072, 4.729, 13.738], [4.82, 10.1, 5.87], [6.773, 6.34, 7.267], [8.637, 3.608, 11.333], [9.963, 7.816, 9.672], [9.26, 3.594, 5.783], [5.319, 1.043, 6.359], [2.601, 3.1, 9.167], [3.127, 9.2, 12.372], [2.71, 0.28, 12.159], [9.29, 6.03, 7.465], [9.034, 8.709, 5.756], [0.013, 8.662, 5.106], [8.076, 6.075, 6.384], [2.578, 8.879, 5.446], [1.52, 6.485, 5.357], [8.101, 0.973, 5.859], [9.501, 8.742, 12.119], [2.859, 7.638, 11.859], [9.047, 7.657, 10.99], [8.827, 0.857, 19.157], [3.565, 8.89, 7.875], [4.25, 2.17, 5.963], [6.194, 10.029, 11.784], [8.35, 1.411, 12.603], [6.762, 5.706, 23.881], [8.05, 8.94, 18.464], [4.05, 5.943, 23.981], [8.302, 2.682, 19.86], [9.084, 7.009, 14.045], [6.668, 10.307, 20.298], [0.464, 10.141, 20.476], [4.166, 2.041, 24.02], [8.073, 0.592, 24.023], [6.723, 4.944, 16.495], [4.654, 9.941, 15.022], [9.016, 9.622, 20.198], [8.944, 4.473, 14.536], [6.831, 7.634, 23.194], [1.267, 3.899, 22.412], [5.128, 7.656, 24.414], [10.347, 3.824, 24.0], [4.294, 3.084, 15.594], [1.53, 3.76, 18.669], [4.729, 9.434, 20.237], [10.031, 9.347, 14.731], [1.356, 8.691, 19.326], [8.103, 1.682, 21.656], [0.672, 3.007, 14.496], [9.424, 9.414, 23.816], [9.956, 5.846, 17.909], [3.32, 6.063, 19.942], [7.005, 2.516, 18.322], [3.871, 10.366, 17.02], [7.89, 8.392, 24.587], [8.177, 6.516, 22.05], [9.04, 5.443, 23.575], [5.557, 2.29, 22.587], [7.499, 5.837, 14.89], [2.58, 2.45, 22.939], [4.76, 5.73, 22.166], [5.449, 9.363, 18.123], [2.195, 5.356, 23.418], [2.844, 0.332, 24.18], [8.349, 9.347, 22.106], [6.252, 4.212, 22.433], [4.166, 3.875, 19.618], [3.351, 10.009, 21.794], [2.224, 7.556, 20.941], [10.123, 7.103, 24.06], [4.039, 9.27, 23.65], [7.022, 0.331, 18.136], [6.051, 3.042, 16.498], [4.497, 3.991, 24.495], [5.358, 0.351, 24.141], [7.885, 3.63, 23.479], [2.37, 0.545, 15.747], [3.057, 9.778, 18.968], [9.067, 5.94, 20.249], [9.853, 3.107, 16.944], [9.251, 2.135, 23.357], [9.967, 7.736, 20.122], [0.072, 0.686, 23.968], [7.436, 6.346, 19.264], [9.06, 8.913, 16.675], [6.694, 0.45, 22.515], [2.761, 6.584, 16.662], [7.084, 2.308, 14.984], [2.743, 7.684, 23.876], [1.553, 0.554, 22.447], [5.906, 5.437, 13.759], [1.159, 7.161, 22.669], [5.664, 9.105, 22.247], [0.17, 2.184, 21.911], [10.351, 5.465, 21.962], [0.701, 9.13, 22.783], [7.298, 4.191, 20.799], [3.925, 1.211, 12.714], [6.049, 0.22, 13.775], [8.198, 10.661, 16.483], [7.672, 7.409, 16.242], [2.776, 2.504, 14.311], [0.237, 9.025, 17.681], [9.657, 4.061, 19.525], [5.512, 1.078, 16.941], [1.517, 7.236, 12.657], [9.199, 2.314, 14.562], [1.416, 4.84, 16.313], [6.158, 7.087, 17.937], [0.612, 5.586, 13.924], [2.161, 4.806, 20.893], [1.979, 6.811, 18.555], [7.556, 9.171, 13.995], [2.206, 1.865, 20.501], [3.156, 1.858, 17.832], [4.756, 1.252, 19.942], [1.865, 9.227, 14.71], [0.308, 4.35, 17.658], [1.212, 7.157, 15.333], [3.484, 2.292, 19.469], [4.246, 5.917, 17.931], [2.978, 8.573, 16.572], [4.102, 6.641, 15.149], [4.868, 7.497, 19.974]]}, "run_times": ["melt and quench of 2 cells with the learned potential PET-MAD, 64 runs (171 atoms): 2,659 to 7,281 s each on 4 vCPUs (AMD EPYC, Intel Xeon).", "r²SCAN relaxation, 127 runs (171 atoms): 703 to 15,956 s each on 16 vCPUs (AMD EPYC, Intel Xeon).", "HSE06 single point, 4 runs (171 atoms): 905 to 3,491 s each on 16 vCPUs (AMD EPYC, Intel Xeon).", "r²SCAN relaxation, with no result as it passed its time limit: 21,604 s on 16 vCPUs (AMD EPYC)."]}